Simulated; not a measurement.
{"formula": "LaRhSi2", "space_group": "Cmcm", "property": "vacancy", "of": {"defect": "La vacancy", "charge": 0}, "method": {"name": "r²SCAN supercell, relaxed in a fixed cell", "program": "dft", "known_error": "In 25 pure metals the vacancy's energy was 0.3 eV from the measured one on average and up to 1.1 eV off; no alloy or metallic compound was checked, and of magnetic compounds only two oxides, whose O vacancies were 0.3 and 0.9 eV too high."}, "notes": ["It is in a supercell of 48 atoms that repeats every 9.6 Å.", "In the compound the chemical potential of La is at most its element's, and wherever it is lower, the vacancy costs less by as much."], "caution": "Some of these results are doubtful; see the notes after them.", "values": {"formation_energy_with_its_atom_put_in_its_element_eV": 4.9, "the_same_with_no_atom_moved_eV": 5.04, "element_as": "double hcp La (space group P6_3/mmc)", "change_of_net_moment_muB": 0.0}, "structure": {"cell": {"a": 4.339, "b": 16.95, "c": 4.205}, "sites": [["La", "4c", 0, 0.1058, 0.25], ["Rh", "4c", 0, 0.3192, 0.25], ["Si", "4c", 0, 0.4598, 0.25], ["Si", "4c", 0, 0.7505, 0.25]], "relaxed_in": "r²SCAN", "starting_structure": "a calculated one from the Open Quantum Materials Database"}, "ground_state": {"method": "r²SCAN", "program": "dft", "energy_above_hull_meV_per_atom": 5, "magnetic_order": "none"}, "notes_on_the_results": {"notes": ["Relaxing moves the nearest atoms: 10 Si by between 0.03 Å inwards and 0.14 Å outwards; 5 Rh by 0.12 Å inwards on average.", "One Si lies 6.8 Å away, about as far as the supercell reaches, yet its bond to one Si, which is 5.3 Å from the defect, goes from 2.50 to 2.61 Å. So the distortion may be that of the defect and its copies together, and a lone one's may differ. A learned potential (PET-OMat) gave DFT its first guess, and found no other low minimum by pushing the atoms around this vacancy."]}, "run_times": {"this_property": ["The learned potential PET-OMat, relaxations of a supercell with a vacancy (47 atoms, 1 defect position): 50 s on 16 vCPUs (AMD EPYC).", "r²SCAN relaxation in a fixed cell, 2 runs (3×3×3 k-mesh, 5 steps): 52 s (47 atoms) and 55 s (48 atoms) on 16 vCPUs (AMD EPYC).", "r²SCAN single point, 5 runs: from 19 s (8 atoms, 1,080 k-points) to 3.2 min (47 atoms, 180 k-points) on 16 vCPUs (AMD EPYC), summing to 6.4 min.", "r²SCAN single point (8 atoms, 162 k-points): 13 s on 4 vCPUs (AMD EPYC).", "Together these used 2.4 vCPU-hours.", "Its runs, timed or not, include those on the perfect crystal, but not any shared ones behind its element's energy."]}}